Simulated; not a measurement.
{"formula": "Na4GeO4", "space_group": "P-1", "property": "spin–orbit splittings at the band edges", "method": {"name": "r²SCAN with spin–orbit coupling", "program": "dft", "known_error": "In our tests on 11 semiconductors with no atom heavier than tellurium, r²SCAN's split-off energies were typically 5% under the measured ones (in Carrier and Wei, arXiv:cond-mat/0403409), while its gaps are usually too narrow, and its spin splittings have had only one test against measurement (Sakano et al., arXiv:1205.3005)."}, "notes": ["The bands, and so the gap, were made self-consistent with spin–orbit coupling, with no atom moved.", "The crystal has an inversion, which with time reversal keeps every level twofold, so no band's spins are split.", "Coordinates of k are in the reciprocal axes of the conventional cell.", "The remaining notes are on the crystal's structure and ground state.", "The gap in r²SCAN is typically 20 to 30% too narrow, by our tests."], "values": {"r²SCAN_gap_without_the_coupling_eV": 3.58, "r²SCAN_gap_with_the_coupling_eV": 3.58, "valence_top_at": "near k = (0.5, 0.42, −0.17)", "conduction_bottom_at": "Γ", "valence_spin_splitting_meV": 0, "valence_spin_splitting_coefficient_α_eV_Å": 0, "conduction_spin_splitting_meV": 0, "conduction_spin_splitting_coefficient_α_eV_Å": 0}, "structure": {"cell": {"a": 5.664, "b": 5.673, "c": 8.563, "alpha": 81.3, "beta": 71.41, "gamma": 68.08}, "sites": [["Na", "2i", 0.0197, 0.2661, 0.4353], ["Na", "2i", 0.1065, 0.7288, 0.1792], ["Na", "2i", 0.2593, 0.2432, 0.013], ["Na", "2i", 0.4483, 0.2399, 0.6038], ["Ge", "2i", 0.343, 0.721, 0.755], ["O", "2i", 0.1401, 0.5305, 0.8047], ["O", "2i", 0.2042, 0.9741, 0.6239], ["O", "2i", 0.3373, 0.4702, 0.3613], ["O", "2i", 0.3518, 0.846, 0.9273]], "relaxed_in": "r²SCAN", "starting_structure": "a calculated one from the Materials Project"}, "ground_state": {"method": "r²SCAN", "program": "dft", "energy_above_hull_meV_per_atom": 0, "magnetic_order": "none"}, "notes_on_the_results": {"notes": ["Without the coupling, neither edge is a threefold level that lies clear of the other bands, so no split-off energy is given."]}, "run_times": {"this_property": ["r²SCAN+SOC single point with band energies (18 atoms, 48 k-points, with a search for the band edges over many further k-points): 12 s on 16 vCPUs (AMD EPYC)."]}}